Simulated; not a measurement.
{"formula": "Ti8CrSb2", "space_group": "Immm", "property": "magnetic ground state among collinear orders", "method": {"name": "r²SCAN", "program": "dft", "known_error": "On metals of V to Ni other than oxides and halides in our tests, it told rightly whether a magnet has a net moment or is an antiferromagnet in 82 of 96, made strong magnets' net moments 14% too large on average, and gave moments to 13 of 22 that have no magnetic order. Its competing phases and elements may have used any of our builds. Put on one zero, their energies agreed within 0.13 meV per atom in nine of ten, but about one magnetic run in fifty ended in another state."}, "notes": ["The moments are spins alone, and a site's is that within a sphere whose radius is about 0.4 of its atom's shortest bond.", "A label such as Ti1 counts that element's sites, in the structure's order.", "The values with spin–orbit coupling rest on a further run, with no atom moved and the spins started along c. All the others leave it out.", "r²SCAN puts the magnetic metals Cr, Fe and Co too low in energy beside many of their compounds, so one that has been made can seem unstable, most of all where that element is among its competing phases.", "Plain r²SCAN's moments in the antiferromagnetic metals that we tested were about right where the measured ones are large, but 1 to 2 μB too high where those are about 2 μB or less. Plain r²SCAN also gives moments, small or large, to many metals that have no magnetic order."], "caution": "Some of these results are doubtful; see the notes after them.", "values": {"magnetic_order": "antiferromagnetic", "kind_of_order_is_decided_in_this_method": true, "net_moment_μB_per_formula_unit": 0.0, "site_moments_μB": {"Ti1": [0.17, -0.17], "Ti2": [0.83, -0.83], "Ti3": [0.17, -0.17], "Cr": [0.47, -0.47]}, "with_spin_orbit": {"sizes_of_spin_moments_μB": {"Ti": {"from": 0.18, "to": 0.84}, "Cr": 0.49}}, "without_it_on_the_same_k_points": {"sizes_of_spin_moments_μB": {"Ti": {"from": 0.18, "to": 0.84}, "Cr": 0.5}}, "list_of_orders": [{"order": "the ground state's order (spins opposed in all of the Cr–Ti3 pairs at 2.35 Å, none of the Ti1–Ti1 pairs at 3.05 Å, all of the Ti2–Ti2 pairs at 4.40 Å and none at 4.50 Å)", "energy_meV_per_magnetic_atom": -21}, {"order": "spins opposed in all of the Cr–Ti3 pairs at 2.35 Å, all of the Ti1–Ti1 pairs at 3.05 Å, half of the Ti2–Ti2 pairs at 4.40 Å and none at 4.50 Å (0.3 to 0.7 μB on only 3/4 of the Ti and 0.6 μB on Cr)", "energy_meV_per_magnetic_atom": -14.8}, {"order": "spins opposed in all of the Ti2–Ti2 pairs at 4.40 Å and all at 4.50 Å (0.8 μB on only 1/4 of the Ti and no moment on Cr)", "energy_meV_per_magnetic_atom": -13.7}, {"order": "parallel spins (0.6 μB on only 1/4 of the Ti and 0.1 μB on Cr)", "energy_meV_per_magnetic_atom": 0}]}, "structure": {"cell": {"a": 4.695, "b": 6.166, "c": 13.2}, "sites": [["Ti", "4g", 0, 0.2526, 0], ["Ti", "4i", 0, 0, 0.1701], ["Ti", "8l", 0, 0.239, 0.3712], ["Cr", "2b", 0, 0.5, 0.5], ["Sb", "4j", 0.5, 0, 0.3131]], "relaxed_in": "r²SCAN", "starting_structure": "a calculated one from the Alexandria database"}, "ground_state": {"method": "r²SCAN", "program": "dft", "energy_above_hull_meV_per_atom": 85}, "notes_on_the_results": {"notes": ["By their coarse meshes of k-points, the list's energies can be several meV off.", "Spins are opposed in all of the Cr–Ti2 pairs at 3.25 Å and in all of the Ti2–Ti2 pairs at 4.41 Å. The spins form alternating (100) layers, 2.3 Å apart.", "This is the lowest state found from 16 collinear starts. The list's distances and energies, per magnetic atom, are from rougher runs with fewer k-points, on the structure relaxed from parallel spins. With the two compared states relaxed and with the full k-points, this state lies 23 meV per magnetic atom below parallel spins. The list leaves out further states, from −7.6 up. The atoms that count as magnetic here are 1/4 of the Ti and all of the Cr."]}}